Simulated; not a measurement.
{"property": "core-level binding energies and their shifts (XPS)", "surface": "Ge(100)-(2×1), with one H on each dimer atom", "species": "What this step leaves on the surface.", "step": "Ligand exchange on a hydrogen-ended face, on Ge(100)-(2×1), with one H on each dimer atom: SiH₂(NEt₂)₂ binds at Ge–H and loses NEt₂ as HNEt₂", "equation": "Ge–H* + SiH₂(NEt₂)₂ → Ge–SiH₂(NEt₂)* + HNEt₂", "notation": "A star marks what is bound to the surface. NEt₂ is diethylamido.", "molecules": ["SiH₂(NEt₂)₂, bis(diethylamino)silane (BDEAS)", "HNEt₂, diethylamine"], "structure_from": "r²SCAN+rVV10 in our DFT code relaxed it, after a search with a learned potential. In that functional the step's energy is -0.10 eV, where a negative one is downhill. That doesn't show that the step occurs, and the product may have lower forms.", "series": ["Core levels after a step on several surfaces: SiH₂(NEt₂)₂ binds at X–H and loses NEt₂ as HNEt₂, changing the surface", "Core levels after a step on Ge(100)-(2×1), with one H on each dimer atom: SiH₂L₂ binds at Ge–H and loses L as HL, changing the ligand L"], "slab": "The slab was cut from the bulk crystal, with 7 atomic layers and an H-capped back. The lowest 2 layers and their H are held. Here its cell has 56 Ge, 35 H, Si, 4 C and N in all, on 1.28 nm², which makes 0.78 of the added species per nm².", "definition": "A binding energy is the energy that takes one electron out of that atom's core shell, with the other electrons relaxed and the nuclei held, as in the main line of an X-ray photoelectron spectrum (XPS). It counts from the clean face's vacuum level, with the substrate's own lines held where they are on the clean face, as spectra are aligned in practice. A measured spectrum counts from the sample's Fermi level, and so lies several eV lower, so it's the distances between the lines here, the substrate's included, that compare with one. A shift is this line less the other, so that a positive one is a higher binding energy. Its initial-state part is the change in the depth of the shell's Kohn–Sham level without a hole, and its final-state part is the rest, which is negative where the hole is better screened. Satellites, multiplets and vibrations are left out.", "method": "Plane-wave PAW DFT in VASP 6.6.1, in r²SCAN, HSE06 and PBEsol, all on that one structure, with a cutoff of 450 eV, real-space projectors, Gaussian smearing of 0.05 eV, a shifted 2×2 mesh, and the Coulomb kernel cut off across the vacuum. The PAW files are Ge_d, H, Si_GW, C and N_GW. Each energy is the difference of two self-consistent total energies, with and without the hole (ΔSCF). The hole is spherical and has no spin, and the rest of the core is frozen. The runs have no spin. The electron leaves the slab. Our own classical correction turns the thin slab, with a hole in every cell, into a thick solid with one hole. It treats the hole as a charge in a layered dielectric (after Komsa and Pasquarello, Phys. Rev. Lett. 110, 095505, 2013), whose permittivity is the slab's own answer to a field in r²SCAN. With a hole the bands' fillings are held, with few or no empty bands, so VASP's warnings of too few bands and of their order are expected. The energy is minimised until a step gains under 3 meV, or for at most 16 steps (twice, if those still gain over 30), in PBEsol from the ground state's orbitals, and then in each other functional from the last one's. That aims at the state which grows out of the ground state, though where the hole pulls an empty level down, electrons can drift into it. Ge's 3d shell is in the valence, so a hole in its 3p shell stands in for one in 3d. HSE06 took one point of that mesh, plus r²SCAN's change from there to the whole mesh. Charges are Bader's, from critic2, and count the hole's own. They're only a rough guide to a shift, since a hole makes its atom's basin swell, and the border between two atoms of one element moves easily. So a species' gain of Bader electrons overstates what the hole draws from the slab, most of all where its atom is bonded to the surface. A bond here is a distance within about 0.4 Å of the sum of two covalent radii. For H that is 0.3 Å, so a line's fragment may be named without an H that bridges to the surface.", "scale": "The calculation gives only differences, so each functional is made to match one measured line of each element, which no shift depends on: Si 2p3/2 at 107.1 eV in SiH4 gas (our estimate from the 107.3 eV that Ozaki et al., 2016 give for Si 2p, which we take for the doublet's centre); N 1s at 405.52 eV in NH3 gas (as given by Jana and Herbert, 2023); C 1s at 290.84 eV in CH4 gas (as given by Wang and Chong, 2025); Ge 3d5/2 at 36.85 eV in GeH4 gas (our estimate from the unresolved doublet's 36.9 eV in Perry and Jolly, 1973, on a later calibration).", "known_errors": "Our lab check was on bare and ended faces of Si, Ge, diamond and SiC, small organic molecules on Si and Ge, and bare III–V faces. r²SCAN missed 31 measured shifts between two lines of one element in one sample by 0.12 eV on average, or 25% of their mean size (HSE06 by 0.12 eV and PBEsol by 0.14 eV), and by 0.6 at most, and had the right sign in 24 of the 25 of 0.2 eV or more. It missed 6 distances between lines of unlike elements by 0.17 eV on average, or 0.06% (HSE06 by 0.16 eV and PBEsol by 0.24 eV), and by 0.3 at most. In a change of those from one species or surface to another it missed by 0.23 eV, or 25% of the changes' mean size. That met our own marks. It had no case like this one, with such a species on this sort of substrate, so these values' errors may be larger. On the molecules by which we chose the PAW files, r²SCAN's shifts differed on average from those of all-electron PySCF, whose whole core relaxes, by 0.18 eV for Si (7%; 6 molecules; 0.11 eV in the final-state part alone), 0.04 eV for N (1%; 8 molecules; 0.02 eV in the final-state part alone), 0.05 eV for C (1%; 10 molecules; 0.03 eV in the final-state part alone) and 0.04 eV for Ge (1%; 5 molecules; 0.10 eV in the final-state part alone). In tests on a few insulators and semiconductors, a line moved by 0.03 eV on average and 0.16 at most with the holes twice as far apart, at the same coverage (21 holes, in PBEsol); by 0.03 eV on average and 0.10 at most with a thicker slab (9 holes, in PBEsol); by 0.01 eV on average and 0.08 at most with a finer k-mesh (15 holes, in PBEsol); by 0.03 eV on average and 0.13 at most with a cutoff of 600 eV and exact projectors (9 holes, in r²SCAN). No shift of a surface species from a free molecule was checked against measurements, and such a one also has the error of the face's vacuum level. The lines are for this coverage, and include the field of the species in the other cells. In three PBEsol tests outside metals, a quarter of the coverage moved a line by 0.14 to 0.37 eV, or 14 to 27% of the species' change to the vacuum level. A line also depends on its structure: bonds 0.02 Å shorter moved one molecule's Hf 4f by 0.22 eV.", "substrate": {"about": "Its own lines are of a hole on one atom near the clean slab's middle, which is only 4 Å under its outermost atoms, moved by their initial-state shifts to the mean of that element's atoms there.", "binding_energy_eV": {"Ge 3d5/2": {"r²SCAN": 33.66, "HSE06": 33.71, "PBEsol": 33.7}}, "standard_deviation_of_those_atoms'_levels_in_r²SCAN_eV": {"Ge": 0.12}, "electronic_permittivity_in_the_slab's_middle_in_r²SCAN": 14.3, "change_of_the_vacuum_level_from_the_clean_face's_in_r²SCAN_eV": -0.36}, "lines": [{"line": "Si 2p3/2", "atom": "Si1", "which_is": "Si in C4H12NSi, bonded to 2 H and N, and to Ge of the surface", "atoms_like_it_with_itself": 1, "bond_lengths_ang": {"H": [1.49, 1.49], "N": [1.71], "surface Ge": [2.4]}, "height_over_the_clean_face's_outermost_heavy_atom_ang": 2.2, "binding_energy_eV": {"r²SCAN": 104.94, "HSE06": 104.95, "PBEsol": 104.91}, "shifts": [{"from": "free SiH2(NEt2)2's Si bonded to 2 H and 2 N", "eV": {"r²SCAN": -1.18, "HSE06": -1.21, "PBEsol": -1.15}, "initial-state_part_in_r²SCAN_eV": 0.85, "final-state_part_in_r²SCAN_eV": -2.03}], "in_r²SCAN": {"bader_charge_without_and_with_the_hole_e": [2.3, 1.5], "species'_gain_of_bader_electrons_with_the_hole": 0.75, "correction_for_the_hole's_images_already_included_eV": 2.65}}, {"line": "N 1s", "atom": "N2", "which_is": "N in C4H12NSi, bonded to 2 C and Si", "atoms_like_it_with_itself": 1, "bond_lengths_ang": {"C": [1.46, 1.46], "Si": [1.71]}, "height_over_the_clean_face's_outermost_heavy_atom_ang": 3.2, "binding_energy_eV": {"r²SCAN": 402.83, "HSE06": 402.81, "PBEsol": 402.96}, "shifts": [{"from": "free SiH2(NEt2)2's N bonded to 2 C and Si", "eV": {"r²SCAN": -0.71, "HSE06": -0.76, "PBEsol": -0.74}, "initial-state_part_in_r²SCAN_eV": 0.77, "final-state_part_in_r²SCAN_eV": -1.48}], "in_r²SCAN": {"bader_charge_without_and_with_the_hole_e": [-1.56, -1.34], "species'_gain_of_bader_electrons_with_the_hole": 0.41, "correction_for_the_hole's_images_already_included_eV": 2.9}}, {"line": "C 1s", "atom": "C3", "which_is": "C in C4H12NSi, bonded to 2 H, N and C", "atoms_like_it_with_itself": 2, "bond_lengths_ang": {"H": [1.09, 1.1], "N": [1.46], "C": [1.53]}, "height_over_the_clean_face's_outermost_heavy_atom_ang": 4.2, "binding_energy_eV": {"r²SCAN": 290.53, "HSE06": 290.53, "PBEsol": 290.52}, "shifts": [{"from": "free SiH2(NEt2)2's C bonded to 2 H, N and C", "eV": {"r²SCAN": -0.63, "HSE06": -0.66, "PBEsol": -0.67}, "initial-state_part_in_r²SCAN_eV": 0.56, "final-state_part_in_r²SCAN_eV": -1.19}], "in_r²SCAN": {"bader_charge_without_and_with_the_hole_e": [0.44, -0.72], "species'_gain_of_bader_electrons_with_the_hole": 0.27, "correction_for_the_hole's_images_already_included_eV": 3.09}}, {"line": "C 1s", "atom": "C4", "which_is": "C in C4H12NSi, bonded to 3 H and C", "atoms_like_it_with_itself": 2, "bond_lengths_ang": {"H": [1.09, 1.09, 1.09], "C": [1.52]}, "height_over_the_clean_face's_outermost_heavy_atom_ang": 4.0, "binding_energy_eV": {"r²SCAN": 289.5, "HSE06": 289.48, "PBEsol": 289.49}, "shifts": [{"from": "free SiH2(NEt2)2's C bonded to 3 H and C", "eV": {"r²SCAN": -0.7, "HSE06": -0.73, "PBEsol": -0.74}, "initial-state_part_in_r²SCAN_eV": 0.42, "final-state_part_in_r²SCAN_eV": -1.12}], "in_r²SCAN": {"bader_charge_without_and_with_the_hole_e": [0.01, -1.13], "species'_gain_of_bader_electrons_with_the_hole": 0.2, "correction_for_the_hole's_images_already_included_eV": 3.09}}, {"line": "Ge 3d5/2", "atom": "Ge5", "which_is": "surface Ge bonded to 3 Ge, and to Si of the species", "atoms_like_it_with_itself": 1, "bond_lengths_ang": {"Ge": [2.46, 2.46, 2.5], "species Si": [2.4]}, "height_over_the_clean_face's_outermost_heavy_atom_ang": 0.1, "binding_energy_eV": {"r²SCAN": 33.51, "HSE06": 33.58, "PBEsol": 33.56}, "shifts": [{"from": "the substrate's own line", "eV": {"r²SCAN": -0.14, "HSE06": -0.12, "PBEsol": -0.15}, "initial-state_part_in_r²SCAN_eV": -0.22, "final-state_part_in_r²SCAN_eV": 0.08}], "in_r²SCAN": {"bader_charge_without_and_with_the_hole_e": [-0.19, -0.62], "correction_for_the_hole's_images_already_included_eV": 2.36}}], "agreement_of_the_functionals": {"shifts_whose_sign_they_agree_on": 5, "shifts_whose_sign_they_disagree_on": 0, "their_mean_span": "0.04 eV, or 6% of the shifts' mean size"}, "clean_face's_top_atoms'_binding_energies_in_r²SCAN_eV": ["Ge bonded to H and 3 Ge, 0.0 Å deep: 33.81", "Ge bonded to 4 Ge, 1.3 Å deep: 33.65"], "structure": {"about": "In Å, with z along the outward normal. The atoms with lines are numbered, and the rest of the species and the slab's nearest atoms follow.", "cell_ang": [[11.313, 0.0, 0.0], [0.0, 11.313, 0.0], [0.0, 0.0, 25.0]], "atoms": ["Si1 0.00 0.00 0.00", "N2 0.80 1.09 1.04", "C3 1.77 0.64 2.03", "C4 -0.07 3.30 1.78", "Ge5 0.99 -0.51 -2.12", "H -1.33 0.57 -0.37", "H -0.16 -1.29 0.72", "C 0.77 2.53 0.77", "C 3.18 0.46 1.47", "H -1.10 2.95 1.75", "H 0.31 3.16 2.79", "H -0.05 4.37 1.55", "H 0.37 2.69 -0.24", "H 1.79 2.92 0.74", "H 1.79 1.36 2.86", "H 1.42 -0.31 2.45", "H 3.57 1.40 1.07", "H 3.18 -0.27 0.66", "H 3.86 0.11 2.25", "H 3.49 2.76 -0.77", "Ge -0.83 -1.48 -3.46", "Ge 1.96 1.34 -3.42", "Ge 2.77 -2.27 -2.17", "H -2.51 3.02 -0.73", "H 0.33 5.83 -0.74", "H 3.15 -2.68 -0.74", "H -2.19 -2.96 -0.75", "H 5.98 0.19 -0.73", "Ge 3.84 2.33 -2.20"]}, "run_times": ["the ground state of a slab in VASP, in PBEsol and then r²SCAN, with its answer to a field (97 atoms): 1,101 s on 16 vCPUs (Intel Xeon).", "the ground state of a slab in VASP, in PBEsol and then r²SCAN and then HSE06 (97 atoms): 2,684 s on 16 vCPUs (AMD EPYC).", "a core hole of a slab in VASP, in PBEsol and then r²SCAN, 5 runs (97 atoms): 582 to 981 s each on 16 vCPUs (AMD EPYC, Intel Xeon).", "a core hole of a slab in VASP, in PBEsol and then r²SCAN and then HSE06, 5 runs (97 atoms): 1,686 to 2,173 s each on 16 vCPUs (AMD EPYC)."]}